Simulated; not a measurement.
{"formula": "K2AgPbBr5", "space_group": "Cmc2_1", "property": "electric field gradients and quadrupole couplings", "method": {"name": "r²SCAN+rVV10", "program": "dft", "known_error": "In our tests on 74 crystals, 83 quadrupole couplings of various elements lay typically 10% from the measured ones, and within 25% four times in five, though small ones can be far off."}, "notes": ["The gradients are for atoms at rest. Vzz is the tensor's principal value of largest size. A coupling is the size of eQVzz/h, for the isotope's tabulated quadrupole moment Q (Stone, IAEA, INDC(NDS)-0833, 2021). A site's number counts its element's sites in the structure's order.", "Spin–orbit coupling is left out, which can move the gradients at and beside Pb. In our tests it moved some heavy elements' by next to nothing, and Bi's in Bi₂Se₃ by over half.", "We haven't compared a gradient at Pb with measurement, so the known error doesn't cover it.", "The remaining notes are on the crystal's structure and ground state.", "r²SCAN+rVV10 puts Cu's and Ag's filled d levels too high, so such a compound's gap is typically 1 to 2 eV too narrow, and can close.", "With spin–orbit coupling a gap in r²SCAN+rVV10 is usually too narrow, so it needn't be nearer the real one than the gap without."], "caution": "Some of these results are doubtful; see the notes after them.", "structure": {"cell": {"a": 4.431, "b": 18.84, "c": 13.615}, "sites": [["K", "4a", 0, 0.1097, 0], ["K", "4a", 0, 0.1254, 0.3774], ["Ag", "4a", 0, 0.4801, 0.2314], ["Pb", "4a", 0, 0.2062, 0.6781], ["Br", "4a", 0, 0.0494, 0.6329], ["Br", "4a", 0, 0.2869, 0.0253], ["Br", "4a", 0, 0.3049, 0.3308], ["Br", "4a", 0, 0.3647, 0.6856], ["Br", "4a", 0, 0.4972, 0.9194]], "relaxed_in": "r²SCAN+rVV10", "starting_structure": "a calculated one from the Alexandria database"}, "values": {"sites": {"K1": {"Vzz_1e21_V_per_m2": -0.91, "asymmetry": 0.94, "isotope": "39K", "quadrupole_coupling_size_MHz": 1.32, "highest_NQR_line_MHz": 0.752}, "K2": {"Vzz_1e21_V_per_m2": 0.86, "asymmetry": 0.3, "isotope": "39K", "quadrupole_coupling_size_MHz": 1.25, "highest_NQR_line_MHz": 0.635}, "Ag": {"Vzz_1e21_V_per_m2": 10.1, "asymmetry": 0.44}, "Pb": {"Vzz_1e21_V_per_m2": -5.67, "asymmetry": 0.79}, "Br1": {"Vzz_1e21_V_per_m2": 7.17, "asymmetry": 0.95, "Vzz_axis": "along a", "isotope": "79Br", "quadrupole_coupling_size_MHz": 53.5, "highest_NQR_line_MHz": 30.5}, "Br2": {"Vzz_1e21_V_per_m2": -12.0, "asymmetry": 0.24, "Vzz_axis": "along b (towards a neighbouring K)", "isotope": "79Br", "quadrupole_coupling_size_MHz": 89.5, "highest_NQR_line_MHz": 45.2}, "Br3": {"Vzz_1e21_V_per_m2": -10.2, "asymmetry": 0.21, "Vzz_axis": "at 88° to its shortest bond (to Pb)", "isotope": "79Br", "quadrupole_coupling_size_MHz": 76.0, "highest_NQR_line_MHz": 38.3}, "Br4": {"Vzz_1e21_V_per_m2": 14.0, "asymmetry": 0.21, "Vzz_axis": "along b (along its bonds to Ag and Pb)", "isotope": "79Br", "quadrupole_coupling_size_MHz": 104, "highest_NQR_line_MHz": 52.5}, "Br5": {"Vzz_1e21_V_per_m2": 14.0, "asymmetry": 0.06, "Vzz_axis": "towards a neighbouring Ag", "isotope": "79Br", "quadrupole_coupling_size_MHz": 105, "highest_NQR_line_MHz": 52.3}}}, "ground_state": {"method": "r²SCAN+rVV10", "program": "dft", "energy_above_hull_meV_per_atom": 7, "magnetic_order": "none"}, "notes_on_the_results": {"notes": ["By Löwdin's projections, Br2's p orbital along the axis of Vzz holds 1.93 electrons, and the two across it 1.80 each on average; Br4's p orbital along the axis of Vzz holds 1.76 electrons, and the two across it 1.93 each on average; Br5's p orbital along the axis of Vzz holds 1.83 electrons, and the two across it 1.94 each on average. These counts move charge from anions to cations, so they compare only between sites with like neighbours, and to about 0.03 electron. In our tests an imbalance of under 0.2 electron followed the gradient poorly.", "Where the asymmetry is near 1, Vzz's sign and axis say little."]}, "run_times": {"this_property": ["r²SCAN+rVV10 single point with electric field gradients (18 atoms, 80 k-points): 13 s on 16 vCPUs (AMD EPYC).", "r²SCAN+rVV10 single point (18 atoms, 80 k-points): 28 s on 16 vCPUs (Intel Xeon).", "Together these used 11 vCPU-minutes."]}}